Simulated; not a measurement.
{"formula": "Y2Pt3Ge", "space_group": "R-3m", "property": "electric field gradients and quadrupole couplings", "method": {"name": "r²SCAN", "program": "dft", "known_error": "These runs use's own PAW data, which differ from the ground state's."}, "notes": ["The gradients are for atoms at rest. Vzz is the tensor's principal value of largest size. A coupling is the size of eQVzz/h, for the isotope's tabulated quadrupole moment Q (Stone, IAEA, INDC(NDS)-0833, 2021).", "Spin–orbit coupling is left out, which can move the gradients at and beside Pt. In our tests it moved some heavy elements' by next to nothing, and Bi's in Bi₂Se₃ by over half.", "We haven't compared a gradient at Pt with measurement, so the known error doesn't cover it."], "caution": "Some of these results are doubtful; see the notes after them.", "structure": {"cell": {"a": 5.507, "c": 12.655}, "sites": [["Y", "6c", 0, 0, 0.3752], ["Pt", "9d", 0.5, 0, 0.5], ["Ge", "3a", 0, 0, 0]], "relaxed_in": "r²SCAN", "starting_structure": "a calculated one from the Alexandria database"}, "values": {"sites": {"Y": {"Vzz_1e21_V_per_m2": -1.01, "asymmetry": 0.0}, "Pt": {"Vzz_1e21_V_per_m2": 13.7, "asymmetry": 0.71, "Vzz_axis": "at 18° to its shortest bond (to Ge)"}, "Ge": {"Vzz_1e21_V_per_m2": 3.11, "asymmetry": 0.0, "isotope": "73Ge", "quadrupole_coupling_size_MHz": 14.7, "highest_NQR_line_MHz": 2.46}}}, "ground_state": {"method": "r²SCAN", "program": "dft", "energy_above_hull_meV_per_atom": 107, "magnetic_order": "none"}, "notes_on_the_results": {"notes": ["By Löwdin's projections in the DFT code, Pt's d orbitals hold 8.93 electrons, and dxy + dx²−y² − (dxz + dyz)/2 − dz² is −0.02, with z along the axis of Vzz. These counts move charge from anions to cations, so they compare only between sites with like neighbours, and to about 0.03 electron. A positive imbalance makes Vzz more positive, but uneven p orbitals, which aren't counted, often outweigh it.", "The gradient at Pt is what is left of large parts that cancel.", "At Y and Ge, a coarser mesh of k-points may change the gradient by up to a quarter, or by 0.04 × 10²¹ V/m² where it is small."]}, "run_times": {"this_property": ["r²SCAN single point with electric field gradients (6 atoms, 16×16×16 k-mesh): 2.3 min on 4 vCPUs (Intel Xeon).", "r²SCAN single point with electric field gradients on a coarser k-mesh as a check (6 atoms, 12×12×12 k-mesh): 42 s on 4 vCPUs (Intel Xeon).", "r²SCAN single point (6 atoms, 1,024 k-points): 31 s on 4 vCPUs (Intel Xeon).", "Together these used 14 vCPU-minutes."]}}